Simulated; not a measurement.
{"formula": "ScNi3B2", "space_group": "Imma", "property": "Bader charges", "method": {"name": "r²SCAN, with Bader's analysis of the density", "program": "our DFT code", "known_error": "In our tests on over 100 crystals, our DFT code's and VASP's mean charges of an element differed by 0.01 e in the median, and by about 0.3 e at most, in perchlorates, where our DFT code's match a calculation with all the electrons."}, "notes": ["Sites are numbered by element in the order of the structure's list, and are given only where an element's atoms differ by 0.05 e or more.", "A Bader charge is not an oxidation state: in a salt it's usually smaller, and in an alloy it also counts how the atoms share the space.", "Our own script averages the atoms' charges, and gives any maximum of the density on a bond between two like atoms of a non-metal or metalloid to those atoms.", "Electrons between the atoms, as in an electride, count as an atom's unless the density has a maximum there."], "structure": {"cell": {"a": 6.08, "b": 8.347, "c": 4.798}, "sites": [["Sc", "4e", 0, 0.25, 0.7435], ["Ni", "4c", 0.25, 0.25, 0.25], ["Ni", "8f", 0.292, 0, 0], ["B", "8h", 0, 0.0658, 0.1815]], "relaxed_in": "r²SCAN", "starting_structure": "a calculated one, made by putting other elements into a structure from the Materials Project or the Crystallography Open Database and relaxing it with the learned potential PET-OMat"}, "values": {"mean_charges_e": {"Sc": 1.62, "Ni": -0.28, "B": -0.4}, "charges_of_unlike_sites_e": {"Ni1": -0.24, "Ni2": -0.29}, "mean_basin_volumes_Å3": {"Sc": 9.9, "Ni": 11.5, "B": 8.3}}, "ground_state": {"method": "r²SCAN", "program": "our DFT code", "energy_above_hull_meV_per_atom": 0, "magnetic_order": "none"}, "run_times": {"this_property": ["Our DFT code, r²SCAN single point with Bader charges (12 atoms, 768 k-points): 20 s on 16 vCPUs (AMD EPYC)."]}}